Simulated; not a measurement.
{"formula": "Cu3NiSe4", "space_group": "P-43m", "property": "relaxed structure and formation energy", "method": {"name": "r²SCAN", "program": "dft", "known_error": "On magnetic metals in our tests, it missed measured formation enthalpies by 0.08 eV per atom and volumes by 2% on average. Its competing phases and elements may have used any of our builds. Put on one zero, their energies agreed within 0.13 meV per atom in nine of ten, but about one magnetic run in fifty ended in another state."}, "notes": ["A learned potential took the relaxation's first steps, and DFT finished it. No distortion of lower symmetry was looked for, except any that an order of spins or orbitals brings, so the crystal may be unstable against one.", "The hull is built from a list of measured and predicted phases of these elements, in the same method. Most of those were relaxed by a learned potential and then loosely by DFT, which in a few left the potential's cell as it was.", "In our tests the cohesive energies of 22 transition metals missed by 0.4 eV per atom on average, and a compound carries its elements' errors in proportion.", "The states at the Fermi level are averaged over about 0.1 eV.", "The formation energy is relative to fcc Cu, ferromagnetic fcc Ni and trigonal Se.", "Without a U, r²SCAN can turn an insulating sulfide or selenide with moments into a metal, as r²SCAN did GaV₄S₈ in our tests, though most such metals had no gap in HSE06 either.", "r²SCAN can give a metal moments that are too large, or that the real one lacks, and can choose the wrong order."], "caution": "Some of these results are doubtful; see the notes after them.", "structure": {"cell": {"a": 5.42}, "sites": [["Cu", "3c", 0, 0.5, 0.5], ["Ni", "1a", 0, 0, 0], ["Se", "4e", 0.2444, 0.2444, 0.2444]], "relaxed_in": "r²SCAN", "before_relaxation": {"source": "a calculated one from the Alexandria database", "space_group": "P-43m", "cell": {"a": 5.466}, "sites": [["Cu", "3c", 0, 0.5, 0.5], ["Ni", "1a", 0, 0, 0], ["Se", "4e", 0.2427, 0.2427, 0.2427]]}}, "values": {"formation_energy_eV_per_atom": -0.211, "energy_above_hull_meV_per_atom": 47, "cohesive_energy_eV_per_atom": 3.52, "band_gap_eV": 0.0, "states_at_fermi_level_per_eV_per_atom": 0.79, "unenhanced_sommerfeld_coefficient_mJ_per_K2_per_mol_of_atoms": 1.85, "density_g_per_cm3": 5.89, "volume_Å3_per_atom": 19.9, "magnetic_order": "antiferromagnetic", "kind_of_order_is_decided_in_this_method": true, "net_moment_μB_per_formula_unit": 0.0, "dimensions_of_bonding": 3, "is_polar": false, "nearest_neighbours_Å": {"Ni–Se": 2.29, "Cu–Se": 2.37}, "neighbours": {"Cu": "4 Se at 2.37 Å [CuSe₄ tetrahedron]", "Ni": "4 Se at 2.29 Å [NiSe₄ tetrahedron]", "Se": "1 Ni at 2.29 Å and 3 Cu at 2.37 Å"}, "shortest_distances_of_other_pairs_Å": {"Cu–Cu": 3.83, "Cu–Ni": 3.83}, "lowest_mixture_of_other_formulas": [{"formula": "CuNi2Se4", "space_group": "Fd-3m", "share_of_atoms": 0.438, "formation_energy_eV_per_atom": -0.337, "structure_is_from": "Alexandria"}, {"formula": "Cu3Se2", "space_group": "P-42_1m", "share_of_atoms": 0.312, "formation_energy_eV_per_atom": -0.191, "structure_is_from": "the Materials Project"}, {"formula": "CuSe", "space_group": "P-3m1", "share_of_atoms": 0.25, "formation_energy_eV_per_atom": -0.203, "structure_is_from": "our own calculations"}], "energy_above_that_mixture_meV_per_atom": 47}, "notes_on_the_results": {"notes": ["Through its 4 Se, Cu shares corners with 8 Cu (Cu–Se–Cu 108°) and 4 Ni. Through its 4 Se, Ni shares corners with 12 Cu.", "Another structure of this formula, one from OQMD in space group I-42m, is level with the crystal, and has nearly the same volume.", "In its magnetic order, a distortion strains the crystal by up to 1.1%, which is averaged out in the structure that is given."]}, "run_times": {"relaxation_and_ground_state": ["The learned potential PET-OMat, first guess at the structure, which DFT may not use (8 atoms): 8 s on 4 vCPUs (AMD EPYC).", "r²SCAN single point, 17 runs: from 9 s (8 atoms, 256 k-points, light settings) to 50 s (16 atoms, 128 k-points, spin-polarised, light settings) on 4 vCPUs (AMD EPYC), summing to 7.2 min.", "r²SCAN single point (16 atoms, 432 k-points, spin-polarised): 58 s on 16 vCPUs (AMD EPYC).", "r²SCAN relaxation, 2 runs (8 atoms, 256 k-points, spin-polarised, 4 steps): 23 to 26 s each on 4 vCPUs (AMD EPYC).", "r²SCAN relaxation, 4 runs (spin-polarised): from 17 s (8 atoms, 256 k-points, 6 steps) to 56 s (16 atoms, 175 k-points, 5 steps) on 16 vCPUs (AMD EPYC), summing to 2.3 min.", "r²SCAN single point with band energies (16 atoms, 432 k-points, bands at 93 k-points, spin-polarised): 89 s on 16 vCPUs (AMD EPYC).", "Together these used 1.8 vCPU-hours."]}}